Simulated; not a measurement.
{"formula": "MnCr2SbO8", "space_group": "Cmmm", "property": "magnetic ordering temperature, exchange couplings and magnons", "method": {"name": "r²SCAN linear response, with a classical Monte Carlo", "program": "The DFT code and UppASD 6.0.2"}, "notes": ["These values belong to the calculated collinear order, which may well not be the real one, and another order would have others.", "The spins are turned slightly, with all the electrons free to relax, and the energy is mapped on E = −Σ J e·e over pairs of unit vectors, so a positive J favours parallel spins.", "In a ferrimagnet the Curie–Weiss temperature describes only the susceptibility far above the transition, and says little about the transition itself.", "The response leaves out the U with which the crystal was relaxed.", "The Curie–Weiss temperature is much rougher than an ordering temperature, and can have the wrong sign where couplings compete.", "A coupling's neighbours are the number of such pairs that an atom of its first site has, on average.", "The values leave out spin–orbit coupling.", "The remaining notes are on the crystal's structure and ground state.", "r²SCAN+U can choose the wrong magnetic order, or give one to a crystal that really has none."], "caution": "Some of these results are doubtful; see the notes after them.", "structure": {"cell": {"a": 6.327, "b": 6.399, "c": 5.967}, "sites": [["Mn", "2a", 0, 0, 0], ["Cr", "4l", 0, 0.5, 0.2414], ["Sb", "2d", 0, 0, 0.5], ["O", "4g", 0.3016, 0, 0], ["O", "4h", 0.3088, 0, 0.5], ["O", "8n", 0, 0.1946, 0.2406]], "relaxed_in": "r²SCAN+U (U = 1.7 eV on Mn and 1 eV on Cr)", "starting_structure": "a calculated one from the Alexandria database"}, "values": {"curie_temperature_K": 212, "mean_field_temperature_K": 338, "curie_weiss_temperature_K": 21, "model_keeps_the_order": true, "magnon_bandwidth_meV": 138, "spin_wave_stiffness_meV_Å2": 409, "exchange_stiffness_pJ_per_m": 2.7, "mean_spins_with_what_they_induce_μB": {"Mn": 2.8, "Cr": 2.4}, "chief_couplings": [{"pair": "Cr–Cr", "distance_Å": 2.88, "neighbours": 1, "spins": "parallel", "J_meV": 40.1}, {"pair": "Cr–Cr", "distance_Å": 3.09, "neighbours": 1, "spins": "parallel", "J_meV": 14.8}, {"pair": "Cr–Cr", "distance_Å": 4.5, "neighbours": 4, "spins": "parallel", "J_meV": 1.7}, {"pair": "Cr–Cr", "distance_Å": 5.34, "neighbours": 4, "spins": "parallel", "J_meV": 3.3}, {"pair": "Mn–Cr", "distance_Å": 3.48, "neighbours": 4, "spins": "opposed", "J_meV": -6.7}, {"pair": "Mn–Cr", "distance_Å": 3.51, "neighbours": 4, "spins": "opposed", "J_meV": -6.7}]}, "ground_state": {"method": "r²SCAN+U", "program": "dft", "energy_above_hull_meV_per_atom": 19, "magnetic_order": "ferrimagnetic", "kind_of_order_is_decided_in_this_method": false}, "notes_on_the_results": {"notes": ["An oxide or a halide without a gap is often a false metal, whose couplings can be far from the real crystal's.", "In this calculation it is a metal.", "All of one atom's couplings add up to: Mn +52.9, Cr +97.9 meV. In such a sum each counts as positive where it favours this order. The model fades them out between 12 and 24 Å, and each sum is of the faded ones, though the chief couplings are given whole. In the model, parallel spins lie 35 meV per spin above this order, with the structure held.", "In the model this order is stable against every small turn, so no spiral, canting or other order lies lower.", "The magnons are from linear spin-wave theory without anisotropy. Their stiffness is the geometric mean of three principal values that run from 290 to 530 meV Å². The higher magnons would be broadened by the electrons' spin flips.", "The response is on a k-mesh of 864 points, with a smearing of 0.1 eV.", "A metal's distant couplings converge slowly. In our test on 142 metals of up to 16 atoms, by the force theorem, a k-mesh 1.5 times as fine, with the couplings faded out by 36 Å, changed the mean-field temperature by a median 1%. It changed those stiffnesses and magnon speeds that we would give as values by a median 3%, and one in ten by over 14%, and it reversed the order's stability against small turns in 9 of the metals.", "The remaining notes are on the crystal's structure and ground state.", "The magnetic order is undecided, since the lowest states are too close to rank with confidence.", "The ground state's Fermi level lies about 0.7 eV below a gap of about 0.4 eV, with 1 hole between them for every 12 atoms.", "The crystal comes out as a metal with its U, which suits insulators: a U favours moments, and an order of charges or orbitals that would open a gap can be missed."]}, "run_times": {"this_property": ["r²SCAN single point (12 atoms, 108 k-points, spin-polarised, light settings): 24 s on 4 vCPUs (Intel Xeon).", "r²SCAN single point with exchange couplings (12 atoms, 864 k-points, spin-polarised): 11 min on 8 vCPUs (Intel Xeon).", "UppASD, classical Heisenberg Monte Carlo temperature scan with the model's ground state and spin waves (3 spins and 2,168 couplings per cell, supercells of some thousands of spins): 3.7 min on 2 vCPUs (Intel Xeon).", "Together these used 97 vCPU-minutes."]}}